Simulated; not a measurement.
{"formula": "V3Si", "space_group": "Pm-3n", "property": "relaxed structure and ground state", "method": {"name": "r²SCANh", "program": "dft", "in_general": "The crystal is relaxed with density functional theory in a plane-wave PAW code, using r²SCANh, a hybrid of r²SCAN with a tenth of exact exchange, with spin. DFT starts from a learned potential's guess (PET-MAD or PET-OMat) where that lies near the starting structure, and from the starting structure too where the guess goes far. A few collinear magnetic orders are tried wherever a moment survives, and the relaxation keeps the starting symmetry unless such an order lowers it. All this is at 0 K, for perfectly ordered crystals, without zero-point energy, spin–orbit coupling, a Hubbard U or long-range dispersion forces. Here r²SCAN relaxes each crystal first and searches its magnetic orders. r²SCANh then relaxes it again on a coarser k-mesh, and its energy is corrected to the usual mesh by the change that r²SCAN shows between the two. That leaves an error of about 2 meV per atom in an insulator, and up to 20 in a metal. Where both functionals give a crystal no moments and a gap of over 0.15 eV, and r²SCAN shows that the coarser mesh displaces its structure, that is corrected in the same way."}, "notes": ["r²SCANh began from r²SCAN's result, and ran on a coarser k-mesh. Its energy is corrected to the usual mesh by the change that r²SCAN shows between the two, which in a metal leaves it uncertain by 5 to 20 meV per atom."], "structure": {"cell": {"a": 4.661}, "sites": [["V", "6c", 0.25, 0, 0.5], ["Si", "2a", 0, 0, 0]], "relaxed_in": "r²SCANh", "starting_structure": "a measured one from the Crystallography Open Database", "before_relaxation": {"space_group": "Pm-3n", "cell": {"a": 4.732}, "sites": [["V", "6c", 0.25, 0, 0.5], ["Si", "2a", 0, 0, 0]]}}, "values": {"volume_Å3_per_atom": 12.66, "density_g_per_cm3": 5.93, "band_gap_eV": 0.0, "magnetic_order": "ferromagnetic", "net_spin_moment_μB_per_formula_unit": 0.96, "largest_atomic_spin_moment_μB": 0.23}, "measured": ["Measured at an unlisted temperature: a = 4.732 Å (Kitchingman et al., Journal of Applied Crystallography 12, 473, 1979; COD 2300555). The relaxed volume is 4.4% smaller."], "notes_on_the_results": {"notes": ["Relaxed V₃Si: space group Pm-3n, 8 atoms in the primitive cell, 12.66 Å³ per atom, 5.93 g/cm³", "Neighbours: V has 10 V (2 at 2.33 and 8 at 2.85 Å) and 4 Si at 2.61 Å. Si has 12 V at 2.61 Å [icosahedron].", "Formation energy: −0.555 eV per atom, from bcc V (space group Im-3m) and Si (space group Fd-3m).", "Magnetism: ferromagnetic, with a net moment of 0.96 μB per formula unit (μ₀M = 0.222 T). The moments within atomic spheres, whose radii are about 0.4 of each atom's shortest bond and so grow with it, are V 0.23 μB. This order is the lowest that a search in r²SCAN found from ten collinear starts. In r²SCAN itself, the best order with opposed spins lies 3.8 meV per V above parallel spins.", "r²SCAN had relaxed the crystal to 12.79 Å³ per atom.", "Band gap (r²SCANh): none, so it is a metal."]}, "run_times": {"this_calculation": ["r²SCAN single point, 15 runs (8 atoms): from 3 s (108 k-points) to 1.9 min (500 k-points, spin-polarised, light settings) on 4 vCPUs (AMD EPYC), summing to 6.7 min.", "r²SCAN single point, 3 runs (16 atoms, spin-polarised, light settings): from 24 s (6×6×6 k-mesh) to 69 s (250 k-points) on 16 vCPUs (AMD EPYC), summing to 2.1 min.", "r²SCAN relaxation (8 atoms, 500 k-points, spin-polarised, 3 steps): 7 s on 16 vCPUs (AMD EPYC).", "r²SCANh single point, 2 runs (8 atoms, 108 k-points): 13 s and 26 s (spin-polarised) on 16 vCPUs (AMD EPYC).", "r²SCANh relaxation, 2 runs (8 atoms, 108 k-points): 46 s (3 steps) and 60 s (spin-polarised, 4 steps) on 16 vCPUs.", "Together these used 1.7 vCPU-hours."]}}